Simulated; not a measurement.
{"formula": "CdI2", "space_group": "P-3m1", "property": "band gap", "method": {"name": "HSE06, without phonons or spin–orbit coupling, but for the values that name the coupling", "program": "dft", "known_error": "In our tests on 31 oxides and halides of Zn, Cd, Ga, In, Ge, Sn or Sb, HSE06's gap was nearly always narrower than the measured one, by 0.55 eV on average."}, "notes": ["HSE06's band edges were sought on its k-mesh, at points where the ground state's bands lie at or near their edges, and where its own levels pointed to a narrower gap. So a place that symmetry doesn't fix is usually taken from those bands, and is only rough.", "The change that spin–orbit coupling makes to the gap is from HSE06 made self-consistent with it.", "Coordinates of k are in the reciprocal axes of the conventional cell."], "values": {"band_gap_eV": 3.19, "gap_type": "indirect", "valence_top_at": "near k = (0.1, 0, 0.04)", "conduction_bottom_at": "M", "least_direct_gap_eV": 3.35, "least_direct_gap_at": "M", "band_gap_with_spin_orbit_eV": 2.85, "least_direct_gap_with_spin_orbit_eV": 3.1}, "measured": ["Measured on CdI2 (4-layer polytype, P-3m1): band gap 3.1 eV (film, 150 nm, 295 K, optical absorption).", "Measured on CdI2 (4-layer polytype, P-3m1): smallest direct gap 3.6 eV (film, 150 nm, 295 K, optical absorption)."], "structure": {"cell": {"a": 4.246, "c": 27.575}, "sites": [["Cd", "1a", 0, 0, 0], ["Cd", "1b", 0, 0, 0.5], ["Cd", "2d", "1/3", "2/3", 0.25], ["I", "2c", 0, 0, 0.1876], ["I", "2d", "1/3", "2/3", 0.4376], ["I", "2d", "1/3", "2/3", 0.6877], ["I", "2d", "1/3", "2/3", 0.9376]], "relaxed_in": "r²SCAN+rVV10", "starting_structure": "a calculated one from the Materials Project"}, "ground_state": {"method": "r²SCAN+rVV10", "program": "dft", "energy_above_hull_meV_per_atom": 0, "band_gap_eV": 2.65, "band_gap_with_spin_orbit_eV": 2.35, "magnetic_order": "none"}, "run_times": {"this_property": ["HSE06 single point with band energies, 2 runs (12 atoms): 25 s (16 k-points, bands at 1 k-point) and 81 s (27 k-points, bands at 5 k-points) on 16 vCPUs (Intel Xeon).", "HSE06+SOC single point with band energies (12 atoms, 16 k-points, bands at 1 k-point): 3.1 min on 32 vCPUs (Intel Xeon).", "Together these used 2.1 vCPU-hours."]}}